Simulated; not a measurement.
{"formula": "Ni2HfSnO6", "space_group": "R3", "property": "band gap", "method": {"name": "HSE06, without phonons or spin–orbit coupling, but for the values that name the coupling", "program": "dft", "known_error": "In our tests on 44 magnetic insulators of 3d metals, HSE06 missed the measured gap, mostly an edge of absorption, by 0.7 eV on average, and was usually too wide."}, "notes": ["The least direct gap is taken within one spin.", "HSE06's band edges were sought on its k-mesh, at points where the ground state's bands lie at or near their edges, and where its own levels pointed to a narrower gap. So a place that symmetry doesn't fix is usually taken from those bands, and is only rough.", "Excitations within a partly filled d shell can absorb light far below this gap.", "That is with the moments along c, and is only an estimate, since a magnet's band edges may be other states in the two methods.", "Coordinates of k are in the reciprocal axes of the conventional cell.", "The remaining notes are on the crystal's structure and ground state.", "r²SCAN+U can choose the wrong magnetic order, or give one to a crystal that really has none."], "structure": {"cell": {"a": 5.216, "c": 14.177}, "sites": [["Ni", "3a", 0, 0, 0], ["Ni", "3a", 0, 0, 0.4973], ["Hf", "3a", 0, 0, 0.2036], ["Sn", "3a", 0, 0, 0.7012], ["O", "9b", 0.032, 0.6687, 0.2679], ["O", "9b", 0.0318, 0.3608, 0.7666]], "relaxed_in": "r²SCAN+U (U = 2.4 eV on Ni)", "starting_structure": "a calculated one from the Alexandria database"}, "values": {"band_gap_eV": 4.54, "gap_type": "between opposite spins", "valence_top_at": "near k = (0.38, 0.17, 0.62)", "conduction_bottom_at": "Γ", "least_direct_gap_eV": 4.61, "least_direct_gap_at": "Γ", "band_gap_with_spin_orbit_eV": 4.54, "sizes_of_the_largest_moments_within_atomic_spheres_μB": {"Ni": 1.7}}, "ground_state": {"method": "r²SCAN+U", "program": "dft", "energy_above_hull_meV_per_atom": 44, "band_gap_eV": 3.57, "band_gap_with_spin_orbit_eV": 3.57, "magnetic_order": "ferrimagnetic"}, "notes_on_the_results": {"notes": ["The valence top is in the spin of the positive moments, and the conduction bottom in the other.", "Spin–orbit coupling doesn't change the gap in r²SCAN+U on this structure, and so is taken not to change HSE06's.", "The remaining notes are on the crystal's structure and ground state.", "Its opposed Ni moments are equal, as in an antiferromagnet, and it counts as ferrimagnetic only because no symmetry relates their sites."]}, "run_times": {"this_property": ["HSE06 single point with band energies (10 atoms, 4×4×4 k-mesh, bands at 2 k-points, spin-polarised): 56 s on 16 vCPUs (AMD EPYC)."]}}